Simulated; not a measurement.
{"formula": "BaSr2SnO5", "space_group": "Immm", "property": "Mössbauer parameters", "of": {"nucleus": "119Sn"}, "method": {"name": "r²SCAN", "program": "dft", "known_error": "In our tests its isomer shifts missed 27 measured ones by 0.12 mm/s on average, and its splittings were typically a quarter off, and too large for tin(II)."}, "notes": ["The parameters are for atoms at rest. Velocities are for the γ ray of 23.87 keV. The splitting has the sign of eQVzz, for the excited level's tabulated quadrupole moment Q of −132 mb (Stone, IAEA, INDC(NDS)-0833, 2021).", "The isomer shift is against CaSnO₃ or SnO₂, from the density at the nucleus by a straight line that is fitted to the measured shifts of 27 sites. How well it ranks similar crystals hasn't been tested.", "Spin–orbit coupling is left out, which can move the gradients at and beside Sn. In our tests it moved some heavy elements' by next to nothing, and Bi's in Bi₂Se₃ by over half.", "The remaining notes are on the crystal's structure and ground state.", "The gap in r²SCAN is typically 20 to 30% too narrow, by our tests."], "values": {"sites": {"Sn": {"isomer_shift_mm_per_s": 0.17, "quadrupole_splitting_mm_per_s": 0.25, "Vzz_1e21_V_per_m2": -2.99, "asymmetry": 0.26, "Vzz_axis": "along c"}}}, "structure": {"cell": {"a": 4.035, "b": 6.058, "c": 11.865}, "sites": [["Ba", "2a", 0, 0, 0], ["Sr", "4j", 0.5, 0, 0.2845], ["Sn", "2c", 0.5, 0.5, 0], ["O", "2d", 0.5, 0, 0.5], ["O", "8l", 0, 0.237, 0.3716]], "relaxed_in": "r²SCAN", "starting_structure": "a calculated one from the Alexandria database"}, "ground_state": {"method": "r²SCAN", "program": "dft", "energy_above_hull_meV_per_atom": 14, "magnetic_order": "none"}, "notes_on_the_results": {"notes": ["By Löwdin's projections, Sn's valence shell holds 0.76 s and 1.53 p electrons, of which the p orbital along the axis of Vzz holds 0.53 electrons, and the two across it 0.50 each on average. These counts move charge from anions to cations, so they compare only between sites with like neighbours, and to about 0.03 electron. In our tests an imbalance of under 0.2 electron followed the gradient poorly. In a few test crystals an s electron was worth about +3.6 mm/s of shift, and a p electron −0.4."]}, "run_times": {"this_property": ["r²SCAN single point with electric field gradients (9 atoms, 240 k-points): 10 s on 4 vCPUs (AMD EPYC).", "r²SCAN single point (9 atoms, 240 k-points): 8 s on 4 vCPUs (AMD EPYC).", "Together these used 72 vCPU-seconds."]}}